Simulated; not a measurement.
{"material": "amorphous SiO₂/largely crystalline HfO₂ with an oxide layer of 75% Ti and 25% Ge", "family": "dipole layers between amorphous silica and largely crystalline hafnia", "design": {"dopant": "Ti", "codopant": "Ge", "share": 25}, "added_cations_1e14_per_cm2": {"Ge": 1.81, "Ti": 5.44}, "method": "Learned potentials made this structure. NEP89 quenched the two films, and PET-MAD relaxed them, and then, with every mass set to 25 u, melted the middle of the stack at 5000 K, held it at 3200 K for 4.5 ps, cooled it to 1400 K in 9 ps and then to 100 K, and relaxed it. r²SCAN at 500 eV (PAW, Γ point, dipole correction) then relaxed it for up to 12 steps, towards 0.12 eV/Å. Atoms tagged 0 stayed where the potentials put them, and those tagged 2 moved as one body. The undoped stacks' and crystalline oxides' values were calculated beforehand in the DFT code, with the same PAW files. A threshold shift is the vacuum step of a blank, which is the same stack with a layer of HfO₂, less this stack's.", "check_against_measurements": "This method missed its check: for six elements, differences between mean shifts were 0.32 V off, where 0.25 was allowed and predicting no change gives 0.44. That supports a large change's direction, and not its size. The other quantities are unchecked. No measured shift was compared for Ge. Measured with Ti alone, in other stacks: about +0.25 V for 1 nm of its oxide (Maeng et al., Applied Physics Letters 96, 082905, 2010).", "limits": "There is no silicon channel, gate metal or fixed charge, and the layer was put at the interface by hand. The potentials have no explicit long-range electrostatics. PET-MAD's energies favour large dipoles more than r²SCAN's do, so it probably exaggerates differences between layers. The slab's free faces can set its gap. The melt's height is fixed by an assumed volume for each oxide, which the added thickness mostly repeats.", "note": "This is one small glass. Its step scatters from glass to glass by 0.6 to 1.2 V, depending on the layer, so only the mean of many is a prediction. A state's shares are as the DFT code divides it among the atoms, and another division would give other shares.", "zero_of_the_shifts": "The blank only adds HfO₂ to HfO₂, which should shift nothing, yet its vacuum step lies 0.26 ± 0.05 V from that of the stack with no layer, for an unknown cause. So the zero of these shifts is unsure by about that much, and those from the blank were mostly more negative than the measured ones. This layer's mean shift is negative from the blank and positive from the stack with no layer, so the calculation doesn't show which way it moves a threshold.", "threshold_shift_of_all_cells_V": {"mean": -0.078, "standard_error": 0.054, "cells": 124, "mean_from_the_stack_with_no_layer": 0.187}, "r2SCAN": {"vacuum_step_hafnia_less_silica_eV": -1.924, "slab_gap_eV": 2.971, "highest_filled_state_shares": {"O": 0.95, "Si": 0.0, "Hf": 0.02, "Ti": 0.02, "Ge": 0.0}, "lowest_empty_state_shares": {"O": 0.22, "Si": 0.0, "Hf": 0.04, "Ti": 0.71, "Ge": 0.03}, "threshold_shift_V": 0.496, "largest_force_left_eV_per_angstrom": 0.097, "dopants": {"Ge": {"effective_coordination_number": 4.18, "oxygen_bond_angstrom": 1.783, "share_of_its_oxygens_on_Si": 0.11, "share_of_its_oxygens_on_Hf": 0.89}, "Ti": {"effective_coordination_number": 4.19, "oxygen_bond_angstrom": 1.863, "share_of_its_oxygens_on_Si": 0.26, "share_of_its_oxygens_on_Hf": 0.74}}, "Si_O_Si_bridges": 42, "oxygens_on_one_Si": 12, "O_O_bonds": 0}, "structure_from_the_learned_potentials": {"cell_angstrom": [10.5, 10.5, 29.0], "elements": "O Si Si Si O O O Si O O O Si Si O Si O Si Si Si O Si O O Si O O O Si Si O O O O O Si O O Si O O Si O O O O Si O O Si O O O O Si O Si O O O Si Si O O Si O O O O O O O O O O O O O O O Hf O O O Hf O O O Hf O O Hf O Hf O O O O Hf O O O Hf O O Hf O O Hf Hf Hf O O O Hf O Hf O O O O O Hf Hf Hf Hf O O O Hf Hf O O Hf O O O Hf Hf Hf O Hf O O O O O Ti O O O Ti O Ti Ti Ti O O O O Ge O O O Ti O Ge O O", "tags": "001111000001101110010001101001100011101001111100110101001111100011011110122121111112121212212111211222211221211221212212121221111222122211212221111111111111111111111111", "positions_angstrom": [[3.377, 3.662, 5.767], [4.443, 4.417, 6.751], [7.193, 6.64, 8.927], [4.125, 1.195, 13.641], [10.131, 9.872, 18.875], [2.125, 8.46, 11.744], [4.053, 10.207, 8.216], [3.452, 9.07, 7.213], [10.32, 10.194, 5.581], [0.429, 7.787, 6.864], [9.6, 4.135, 7.079], [3.612, 9.064, 12.069], [3.997, 0.153, 9.739], [0.727, 4.237, 5.123], [5.924, 2.818, 11.82], [8.049, 10.122, 13.586], [0.817, 7.768, 11.136], [1.226, 7.245, 8.212], [0.24, 4.218, 8.197], [0.826, 6.156, 11.378], [5.361, 7.169, 6.695], [0.87, 9.965, 8.036], [9.397, 2.346, 5.09], [8.82, 8.963, 10.31], [0.43, 1.605, 9.817], [4.699, 8.564, 6.309], [6.701, 1.414, 11.742], [9.644, 3.925, 5.492], [10.428, 0.563, 8.711], [9.043, 8.721, 16.463], [9.243, 10.175, 9.321], [4.219, 6.012, 6.628], [7.773, 5.666, 7.723], [6.551, 6.678, 5.703], [1.737, 1.774, 10.757], [4.724, 1.585, 9.568], [10.19, 4.153, 9.73], [0.819, 9.331, 6.536], [4.611, 2.407, 12.663], [2.749, 7.837, 8.051], [1.814, 3.294, 5.97], [8.296, 7.723, 9.402], [2.526, 0.435, 10.329], [3.398, 10.427, 12.954], [7.046, 3.919, 12.294], [2.735, 7.663, 16.613], [6.019, 4.172, 6.358], [0.948, 5.666, 8.309], [7.897, 0.411, 12.162], [7.647, 9.673, 11.148], [9.992, 1.498, 7.457], [9.912, 8.534, 11.469], [1.41, 1.772, 5.56], [4.145, 3.105, 9.63], [2.364, 9.515, 6.085], [7.235, 5.285, 6.213], [4.454, 7.905, 12.763], [2.649, 3.052, 10.278], [0.713, 7.926, 9.542], [10.232, 4.974, 11.158], [7.256, 5.468, 11.696], [4.112, 3.984, 8.276], [5.928, 7.349, 8.223], [10.37, 1.303, 5.876], [6.624, 5.894, 10.264], [1.382, 1.821, 12.324], [1.483, 3.366, 7.568], [9.22, 1.368, 12.195], [4.502, 9.506, 10.749], [8.822, 5.702, 11.428], [5.282, 3.7, 10.61], [8.346, 4.826, 5.097], [7.658, 0.045, 16.086], [3.332, 5.263, 22.093], [10.331, 0.012, 22.09], [8.994, 1.818, 17.619], [6.831, 7.79, 21.902], [3.874, 7.646, 15.537], [8.335, 4.218, 19.596], [3.364, 7.714, 19.843], [4.892, 9.102, 19.597], [1.792, 1.245, 20.187], [6.495, 7.446, 15.277], [10.332, 3.789, 23.478], [10.228, 6.967, 18.068], [8.58, 2.495, 23.85], [8.627, 6.948, 20.17], [1.582, 1.126, 22.372], [1.1, 1.583, 17.171], [5.081, 7.748, 23.858], [3.332, 3.788, 23.475], [3.436, 5.15, 13.943], [5.083, 1.125, 22.372], [8.451, 1.282, 20.265], [1.585, 6.454, 20.066], [2.109, 9.086, 17.063], [3.33, 2.536, 21.889], [10.214, 2.698, 16.293], [0.074, 4.38, 17.594], [1.585, 4.935, 23.909], [3.332, 0.01, 22.086], [8.582, 6.381, 22.39], [1.581, 2.495, 23.843], [2.706, 3.782, 19.307], [1.898, 5.112, 18.104], [8.582, 10.192, 23.906], [10.332, 5.265, 22.097], [6.952, 2.846, 19.832], [10.331, 9.045, 23.485], [0.026, 7.999, 19.745], [1.533, 6.593, 16.247], [5.082, 2.494, 23.844], [10.324, 2.54, 21.891], [7.057, 8.52, 16.729], [5.082, 4.934, 23.908], [8.732, 5.467, 18.183], [10.323, 7.792, 21.903], [8.579, 7.749, 23.864], [3.296, 4.34, 16.704], [6.83, 2.538, 21.89], [6.837, 6.207, 13.07], [8.581, 1.128, 22.375], [1.594, 0.13, 18.329], [5.084, 6.377, 22.386], [6.833, 3.787, 23.477], [7.353, 9.366, 18.784], [4.937, 1.585, 20.287], [5.761, 4.859, 15.09], [6.739, 7.751, 19.816], [3.332, 9.043, 23.481], [6.834, 5.263, 22.094], [1.583, 10.19, 23.903], [7.763, 4.949, 14.752], [5.081, 10.19, 23.904], [1.579, 7.749, 23.856], [8.584, 4.936, 23.91], [4.928, 6.631, 14.166], [5.455, 4.082, 16.942], [6.832, 9.043, 23.484], [5.632, 2.298, 16.325], [1.582, 6.378, 22.386], [6.833, 0.01, 22.09], [3.329, 7.788, 21.901], [5.619, 3.954, 18.892], [5.469, 0.489, 14.259], [3.25, 6.84, 18.0], [5.188, 0.205, 18.702], [5.093, 6.622, 20.282], [1.004, 3.501, 14.839], [9.211, 6.132, 15.48], [9.274, 9.984, 14.886], [1.84, 9.012, 19.782], [8.536, 0.471, 18.665], [10.33, 7.432, 15.91], [10.345, 2.362, 13.22], [8.861, 3.317, 14.669], [5.374, 9.949, 16.933], [10.162, 1.062, 14.849], [3.299, 2.038, 14.734], [6.072, 0.722, 15.841], [0.015, 8.603, 14.547], [7.086, 6.868, 18.015], [6.659, 1.286, 18.507], [2.782, 3.811, 14.904], [7.57, 4.505, 16.816], [3.237, 2.238, 19.932], [3.547, 1.002, 18.393], [10.362, 3.922, 12.343]]}, "structure_after_r2SCAN": {"cell_angstrom": [10.5, 10.5, 29.0], "elements": "O Si Si Si O O O Si O O O Si Si O Si O Si Si Si O Si O O Si O O O Si Si O O O O O Si O O Si O O Si O O O O Si O O Si O O O O Si O Si O O O Si Si O O Si O O O O O O O O O O O O O O O Hf O O O Hf O O O Hf O O Hf O Hf O O O O Hf O O O Hf O O Hf O O Hf Hf Hf O O O Hf O Hf O O O O O Hf Hf Hf Hf O O O Hf Hf O O Hf O O O Hf Hf Hf O Hf O O O O O Ti O O O Ti O Ti Ti Ti O O O O Ge O O O Ti O Ge O O", "tags": "001111000001101110010001101001100011101001111100110101001111100011011110122121111112121212212111211222211221211221212212121221111222122211212221111111111111111111111111", "positions_angstrom": [[3.377, 3.662, 5.767], [4.443, 4.417, 6.751], [7.184, 6.627, 8.934], [4.04, 1.207, 13.665], [9.983, 9.809, 19.014], [2.083, 8.44, 11.778], [4.053, 10.207, 8.216], [3.452, 9.07, 7.213], [10.32, 10.194, 5.581], [0.429, 7.787, 6.864], [9.6, 4.135, 7.079], [3.556, 9.062, 12.111], [3.967, 0.133, 9.75], [0.727, 4.237, 5.123], [5.873, 2.794, 11.835], [7.924, 10.07, 13.612], [0.784, 7.746, 11.148], [1.226, 7.245, 8.212], [0.24, 4.218, 8.197], [0.768, 6.139, 11.412], [5.361, 7.169, 6.695], [0.87, 9.965, 8.036], [9.397, 2.346, 5.09], [8.804, 8.96, 10.31], [0.4, 1.615, 9.823], [4.699, 8.564, 6.309], [6.643, 1.385, 11.779], [9.644, 3.925, 5.492], [10.428, 0.563, 8.711], [8.892, 8.672, 16.57], [9.249, 10.163, 9.326], [4.219, 6.012, 6.628], [7.773, 5.666, 7.723], [6.551, 6.678, 5.703], [1.709, 1.768, 10.756], [4.689, 1.573, 9.596], [10.159, 4.172, 9.736], [0.819, 9.331, 6.536], [4.556, 2.398, 12.684], [2.749, 7.837, 8.051], [1.814, 3.294, 5.97], [8.288, 7.707, 9.417], [2.488, 0.424, 10.322], [3.324, 10.44, 12.97], [6.995, 3.888, 12.312], [2.594, 7.589, 16.737], [6.019, 4.172, 6.358], [0.948, 5.666, 8.309], [7.839, 0.382, 12.196], [7.628, 9.673, 11.144], [9.992, 1.498, 7.457], [9.888, 8.525, 11.472], [1.41, 1.772, 5.56], [4.117, 3.1, 9.63], [2.364, 9.515, 6.085], [7.235, 5.285, 6.213], [4.374, 7.93, 12.886], [2.619, 3.046, 10.284], [0.719, 7.91, 9.554], [10.174, 4.957, 11.186], [7.193, 5.449, 11.738], [4.112, 3.984, 8.276], [5.928, 7.349, 8.223], [10.37, 1.303, 5.876], [6.614, 5.88, 10.279], [1.344, 1.8, 12.329], [1.483, 3.366, 7.568], [9.17, 1.324, 12.261], [4.45, 9.49, 10.785], [8.768, 5.673, 11.521], [5.239, 3.686, 10.629], [8.346, 4.826, 5.097], [7.487, -0.028, 16.136], [3.171, 5.22, 22.229], [10.169, -0.031, 22.226], [8.811, 1.733, 17.699], [6.669, 7.747, 22.038], [3.762, 7.544, 15.684], [8.159, 4.152, 19.674], [3.205, 7.642, 19.973], [4.734, 9.034, 19.673], [1.627, 1.188, 20.317], [6.39, 7.359, 15.388], [10.17, 3.746, 23.614], [10.072, 6.9, 18.193], [8.418, 2.452, 23.986], [8.473, 6.89, 20.32], [1.42, 1.082, 22.508], [0.925, 1.472, 17.246], [4.919, 7.704, 23.994], [3.171, 3.744, 23.611], [3.264, 5.15, 14.027], [4.922, 1.081, 22.508], [8.315, 1.248, 20.392], [1.423, 6.404, 20.221], [1.98, 9.021, 17.176], [3.168, 2.493, 22.025], [10.046, 2.6, 16.37], [-0.08, 4.293, 17.665], [1.424, 4.892, 24.045], [3.17, -0.034, 22.222], [8.42, 6.338, 22.525], [1.419, 2.452, 23.979], [2.537, 3.716, 19.418], [1.736, 5.035, 18.196], [8.42, 10.149, 24.042], [10.171, 5.222, 22.233], [6.781, 2.786, 19.952], [10.169, 9.001, 23.621], [-0.126, 7.917, 19.875], [1.383, 6.54, 16.353], [4.92, 2.451, 23.98], [10.162, 2.497, 22.027], [6.916, 8.46, 16.843], [4.92, 4.891, 24.044], [8.576, 5.385, 18.254], [10.161, 7.748, 22.039], [8.417, 7.706, 24.0], [3.115, 4.279, 16.798], [6.669, 2.495, 22.026], [6.711, 6.15, 13.12], [8.419, 1.085, 22.511], [1.423, 0.056, 18.45], [4.922, 6.333, 22.522], [6.671, 3.744, 23.613], [7.237, 9.289, 18.902], [4.758, 1.524, 20.411], [5.592, 4.783, 15.161], [6.596, 7.682, 19.933], [3.17, 9.0, 23.617], [6.672, 5.22, 22.23], [1.421, 10.147, 24.039], [7.607, 4.908, 14.842], [4.919, 10.147, 24.04], [1.417, 7.705, 23.992], [8.422, 4.893, 24.046], [4.806, 6.596, 14.252], [5.281, 4.029, 17.033], [6.67, 8.999, 23.62], [5.471, 2.221, 16.502], [1.42, 6.334, 22.522], [6.671, -0.033, 22.226], [3.168, 7.745, 22.037], [5.45, 3.863, 18.984], [5.354, 0.498, 14.333], [3.08, 6.766, 18.13], [5.0, 0.151, 18.801], [4.94, 6.574, 20.421], [0.851, 3.386, 14.883], [9.06, 6.075, 15.622], [9.105, 9.935, 14.956], [1.692, 8.945, 19.892], [8.391, 0.412, 18.806], [10.174, 7.389, 16.016], [10.328, 2.329, 13.252], [8.71, 3.298, 14.777], [5.223, 9.892, 17.031], [10.001, 1.002, 14.903], [3.208, 2.056, 14.752], [5.906, 0.666, 15.935], [-0.155, 8.547, 14.641], [6.936, 6.808, 18.137], [6.506, 1.197, 18.667], [2.626, 3.799, 14.972], [7.386, 4.463, 16.907], [3.068, 2.18, 20.056], [3.369, 0.954, 18.508], [10.31, 3.878, 12.36]]}, "run_times": ["melt and quench of 2 cells with the learned potential PET-MAD, 64 runs (168 atoms): 2,078 to 5,121 s each on 4 vCPUs (AMD EPYC, Intel Xeon).", "r²SCAN relaxation, 128 runs (168 atoms): 101 to 669 s each on 16 vCPUs (AMD EPYC, Intel Xeon).", "HSE06 single point, 4 runs (168 atoms): 376 to 597 s each on 16 vCPUs (AMD EPYC)."]}